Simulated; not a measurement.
{"formula": "Sc2MnPtC", "space_group": "P4/mmm", "property": "electric field gradients and quadrupole couplings", "method": {"name": "r²SCAN", "program": "dft", "known_error": "These runs use the DFT code's usual PAW data, as the ground state did."}, "notes": ["The gradients are for atoms at rest. Vzz is the tensor's principal value of largest size. A coupling is the size of eQVzz/h, for the isotope's tabulated quadrupole moment Q (Stone, IAEA, INDC(NDS)-0833, 2021).", "Spin–orbit coupling is left out, which can move the gradients at and beside Pt. In our tests it moved some heavy elements' by next to nothing, and Bi's in Bi₂Se₃ by over half.", "We haven't compared a gradient at Pt with measurement, so the known error doesn't cover it.", "The gradients are those of the magnetic state, whose order, uneven filling of the orbitals or slight distortion can give a site a gradient or an asymmetry that the structure's symmetry forbids. Where it makes a site's atoms differ, the largest is given. An NQR line leaves out the hyperfine field of that order, which would split it.", "The remaining notes are on the crystal's structure and ground state.", "r²SCAN can give a metal moments that are too large, or that the real one lacks, and can choose the wrong order."], "caution": "Some of these results are doubtful; see the notes after them.", "values": {"sites": {"Sc": {"Vzz_1e21_V_per_m2": -9.16, "asymmetry": 0.22, "isotope": "45Sc", "quadrupole_coupling_size_MHz": 48.7, "highest_NQR_line_MHz": 10.4}, "Mn": {"Vzz_1e21_V_per_m2": -16.9, "asymmetry": 0.02, "isotope": "55Mn", "quadrupole_coupling_size_MHz": 135, "highest_NQR_line_MHz": 40.4}, "Pt": {"Vzz_1e21_V_per_m2": 15.8, "asymmetry": 0.15, "Vzz_axis": "along c"}, "C": {"Vzz_1e21_V_per_m2": -0.51, "asymmetry": 0.14}}}, "structure": {"cell": {"a": 4.48, "c": 3.841}, "sites": [["Sc", "2e", 0, 0.5, 0.5], ["Mn", "1a", 0, 0, 0], ["Pt", "1c", 0.5, 0.5, 0], ["C", "1b", 0, 0, 0.5]], "relaxed_in": "r²SCAN", "starting_structure": "a calculated one from the Alexandria database"}, "ground_state": {"method": "r²SCAN", "program": "dft", "energy_above_hull_meV_per_atom": 0, "magnetic_order": "antiferromagnetic"}, "notes_on_the_results": {"notes": ["By Löwdin's projections in the DFT code, Pt's d orbitals hold 9.09 electrons, and dxy + dx²−y² − (dxz + dyz)/2 − dz² is 0.00, with z along the axis of Vzz. These counts move charge from anions to cations, so they compare only between sites with like neighbours, and to about 0.03 electron. A positive imbalance makes Vzz more positive, but uneven p orbitals, which aren't counted, often outweigh it.", "The gradient at Pt is what is left of large parts that cancel.", "At Sc, Mn and C, a coarser mesh of k-points may change the gradient by up to a quarter, or by 0.04 × 10²¹ V/m² where it is small."]}, "run_times": {"this_property": ["r²SCAN single point with electric field gradients (10 atoms, 2,430 k-points, spin-polarised): 1.8 min on 16 vCPUs (Intel Xeon).", "r²SCAN single point with electric field gradients on a coarser k-mesh as a check (10 atoms, 1,296 k-points, spin-polarised): 96 s on 16 vCPUs (Intel Xeon).", "r²SCAN single point (10 atoms, 588 k-points, spin-polarised): 40 s on 16 vCPUs (AMD EPYC).", "Together these used 65 vCPU-minutes."]}}